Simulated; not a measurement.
{"material": "amorphous NdScO₃ on Si", "family": "amorphous insulators on silicon, germanium and other cubic channels", "design": {"channel": "Si", "host": "Nd", "guest": "Sc", "share": 0.5, "nitrogen": 0}, "what": "one periodic stack of amorphous NdScO₃ and Si(001), with two interfaces", "formula": "Nd22Sc22O82Si88", "method": "A stack is periodic, with two abrupt interfaces on Si(001), and has no native oxide, interlayer, hydrogen or fixed charge. The insulator has just enough extra anions to take the electrons of the faces' cut bonds. The insulator was melted and quenched between the faces by the learned potential PET-MAD, with every mass set to 25 u, under restraints that keep the channel whole, its back bonds free of anions, the anions apart and the film unpolarised. Then r²SCAN relaxed it for up to about eight steps at one k-point, with the channel's inner planes held, and lined up the two sides by the potentials at their atoms. The insulator's edges are medians over 6 cells of the glass alone, which PET-MAD quenched and r²SCAN relaxed. They are from PBE0 with 1/ε∞ of exact exchange, in one snapshot of PET-MAD's zero-point and 300 K vibrations. The channel's edges are HSE06's at r²SCAN's lattice, with the valence edge raised as spin–orbit coupling raises r²SCAN's. The code is our DFT code, but for the channel's lattice and spin–orbit shift and the glass's ε∞, which are VASP's.", "check_against_measurements": {"summary": "This method failed its check, against internal photoemission from one group on 12 channels and photoemission from seven groups on silicon. Between channels, a change in the insulator's conduction edge over the channel's valence edge was 0.68 eV off (root mean square), where 0.5 was allowed and predicting no change gives 0.70. A change of insulator was 0.69 eV off for electrons, against 0.64, and 0.87 for holes, against 0.92. Without silica, both were about twice as far off as predicting no change. Against internal photoemission, the conduction edges of insulators other than silica lay 0.5 eV too low on silicon, on average, and 0.5 eV too high on germanium. Barriers for holes were 0.7 eV too high on average, and Al₂O₃'s and HfO₂'s on silicon 0.9 to 2.3 eV too high. Nine of the alloy channels weren't compared, SiGe among them. The channel's gap, which the barrier for electrons subtracts, is unchecked, as are the density, the permittivity and the bonds.", "properties": {}}, "known_limit": "Where our DFT code holds a lanthanide's 4f shell in the core, it uses pslibrary's PAW files with an added f projector. That projector was set by agreement with VASP, so a repeat in VASP isn't wholly independent.", "caveats": ["The potential feels no long-range field, and it sets where the ions near the interface end up, and so the interface's dipole. Melting eight pairs again in r²SCAN moved their mean barriers by up to 0.7 eV, and the standard errors leave that out.", "A stack has a gap if r²SCAN gives it over 0.3 eV at its one k-point. The others are averaged in, and the mean is unsound if they are the majority.", "The learned potential treated Nd as La. DFT has Nd with its 4f shell in the core, so the edges leave out any 4f levels.", "By our own rule, a cell is partly crystallised if its cations' strongest Bragg peak is over half a perfect crystal's. Glassy ones have 0.15 to 0.4 of it, and some lie between.", "The hybrid's gaps of these glasses can miss those of real films by about 2 eV either way. Silica's is 9.9 eV against a measured 8.9 (Afanas'ev and Stesmans, 2000)."], "against_photoemission": "This very pair wasn't compared. In the check's LaScO₃ on Si, the insulator's conduction edge over the channel's valence edge is 0.18 eV below one group's measured value, and the barrier for holes is within 0.1 eV of what follows from that group's gap of the insulator. In the check's Sc₂O₃ on Si, the insulator's conduction edge over the channel's valence edge is 0.33 eV below one group's measured value, and the barrier for holes is 0.51 eV above what follows from that group's gap of the insulator. This design may miss by another amount.", "this_stack": {"electron_barrier_ev": 2.102, "hole_barrier_ev": 2.141, "r2scan_gap_at_one_k_point_ev": 1.205}, "mean_of_all_stacks": {"electron_barrier_ev": 1.686, "hole_barrier_ev": 2.557, "percent_with_a_gap": 100.0}, "partly_crystallised": false, "strongest_bragg_peak_of_the_cations": 0.31, "mean_atom_of_the_channel_faces": {"bonds_to_insulator_anions": 2.0, "bonds_to_insulator_cations": 0.0, "bonds_along_the_face": 0.0, "share_with_under_four_bonds": 0.0}, "largest_force_left_ev_angstrom": 0.113, "quench_ps": 14.4, "structure_from_learned_potential": {"lattice_angstrom": [[10.88, 0.0, 0.0], [0.0, 10.88, 0.0], [0.0, 0.0, 31.44]], "sites_fractional": [["Si", 0.9774, 0.9817, 0.436], ["Si", 0.2721, 0.2837, 0.4317], ["Si", 0.0311, 0.5188, 0.4327], ["Si", 0.2325, 0.7283, 0.4311], ["Si", 0.5274, 0.013, 0.4325], ["Si", 0.7318, 0.2226, 0.4352], ["Si", 0.4806, 0.4894, 0.4292], ["Si", 0.766, 0.779, 0.4351], ["Si", 0.1311, 0.3818, 0.3869], ["Si", 0.3772, 0.1263, 0.3925], ["Si", 0.1208, 0.8751, 0.3916], ["Si", 0.3728, 0.6267, 0.3865], ["Si", 0.6279, 0.3725, 0.3916], ["Si", 0.875, 0.1226, 0.3907], ["Si", 0.6319, 0.8783, 0.3876], ["Si", 0.8764, 0.6277, 0.3938], ["Si", 0.0006, 0.2503, 0.3474], ["Si", 0.2497, 0.001, 0.3483], ["Si", 0.9986, 0.7498, 0.3472], ["Si", 0.2521, 0.5025, 0.3433], ["Si", 0.5007, 0.2502, 0.3471], ["Si", 0.7539, 0.0031, 0.3448], ["Si", 0.5027, 0.7526, 0.346], ["Si", 0.752, 0.5015, 0.3484], ["Si", 0.125, 0.125, 0.3028], ["Si", 0.375, 0.375, 0.3028], ["Si", 0.125, 0.625, 0.3028], ["Si", 0.375, 0.875, 0.3028], ["Si", 0.625, 0.125, 0.3028], ["Si", 0.875, 0.375, 0.3028], ["Si", 0.625, 0.625, 0.3028], ["Si", 0.875, 0.875, 0.3028], ["Si", 0.0, 0.0, 0.2595], ["Si", 0.25, 0.25, 0.2595], ["Si", 0.0, 0.5, 0.2595], ["Si", 0.25, 0.75, 0.2595], ["Si", 0.5, 0.0, 0.2595], ["Si", 0.75, 0.25, 0.2595], ["Si", 0.5, 0.5, 0.2595], ["Si", 0.75, 0.75, 0.2595], ["Si", 0.125, 0.375, 0.2163], ["Si", 0.375, 0.125, 0.2163], ["Si", 0.125, 0.875, 0.2163], ["Si", 0.375, 0.625, 0.2163], ["Si", 0.625, 0.375, 0.2163], ["Si", 0.875, 0.125, 0.2163], ["Si", 0.625, 0.875, 0.2163], ["Si", 0.875, 0.625, 0.2163], ["Si", 0.0, 0.25, 0.173], ["Si", 0.25, 0.0, 0.173], ["Si", 0.0, 0.75, 0.173], ["Si", 0.25, 0.5, 0.173], ["Si", 0.5, 0.25, 0.173], ["Si", 0.75, 0.0, 0.173], ["Si", 0.5, 0.75, 0.173], ["Si", 0.75, 0.5, 0.173], ["Si", 0.125, 0.125, 0.1298], ["Si", 0.375, 0.375, 0.1298], ["Si", 0.125, 0.625, 0.1298], ["Si", 0.375, 0.875, 0.1298], ["Si", 0.625, 0.125, 0.1298], ["Si", 0.875, 0.375, 0.1298], ["Si", 0.625, 0.625, 0.1298], ["Si", 0.875, 0.875, 0.1298], ["Si", 0.9983, 0.0022, 0.0856], ["Si", 0.2485, 0.2541, 0.0859], ["Si", 0.0064, 0.4964, 0.0863], ["Si", 0.2489, 0.752, 0.0872], ["Si", 0.5056, 0.9959, 0.087], ["Si", 0.7457, 0.2559, 0.0862], ["Si", 0.5013, 0.499, 0.0845], ["Si", 0.7532, 0.7485, 0.0858], ["Si", 0.1355, 0.383, 0.039], ["Si", 0.3781, 0.1254, 0.0476], ["Si", 0.1268, 0.8782, 0.0431], ["Si", 0.3738, 0.6279, 0.0436], ["Si", 0.6247, 0.3776, 0.0384], ["Si", 0.8763, 0.1359, 0.0439], ["Si", 0.6363, 0.8766, 0.041], ["Si", 0.8808, 0.6209, 0.0444], ["Si", 0.9868, 0.2752, 0.0001], ["Si", 0.2756, 0.9876, 0.0035], ["Si", 0.0232, 0.73, 0.0028], ["Si", 0.24, 0.5335, 0.994], ["Si", 0.5102, 0.225, 0.0007], ["Si", 0.7358, 0.0362, 0.9992], ["Si", 0.4819, 0.7698, 0.0026], ["Si", 0.7795, 0.4835, 0.9981], ["O", 0.8869, 0.1054, 0.7523], ["Sc", 0.9596, 0.8322, 0.6435], ["O", 0.9416, 0.6153, 0.7876], ["O", 0.6138, 0.1197, 0.987], ["O", 0.4391, 0.2546, 0.9562], ["Nd", 0.6317, 0.0194, 0.6669], ["O", 0.5421, 0.1194, 0.8737], ["Nd", 0.2171, 0.2121, 0.9107], ["O", 0.8942, 0.3647, 0.7615], ["O", 0.5669, 0.8237, 0.549], ["Nd", 0.014, 0.2598, 0.5156], ["O", 0.7631, 0.672, 0.8747], ["O", 0.8804, 0.376, 0.9861], ["O", 0.36, 0.284, 0.6922], ["Nd", 0.5272, 0.6636, 0.7255], ["Nd", 0.2577, 0.0904, 0.6903], ["Sc", 0.7694, 0.5069, 0.7792], ["O", 0.2966, 0.0226, 0.7834], ["O", 0.1098, 0.9382, 0.6562], ["Nd", 0.831, 0.8512, 0.7405], ["O", 0.3805, 0.2756, 0.7799], ["O", 0.8282, 0.9306, 0.6695], ["Sc", 0.1893, 0.4607, 0.6306], ["Sc", 0.6151, 0.7436, 0.839], ["O", 0.8087, 0.1194, 0.8377], ["O", 0.38, 0.3844, 0.4476], ["Nd", 0.8675, 0.1741, 0.9046], ["Sc", 0.1538, 0.9738, 0.595], ["Nd", 0.2827, 0.8311, 0.8233], ["O", 0.1344, 0.2222, 0.7396], ["Sc", 0.7887, 0.5971, 0.6687], ["O", 0.3014, 0.5055, 0.9481], ["Sc", 0.4711, 0.9989, 0.5804], ["O", 0.6296, 0.8813, 0.89], ["Nd", 0.6776, 0.3091, 0.6033], ["O", 0.505, 0.8778, 0.6319], ["O", 0.32, 0.0615, 0.6193], ["O", 0.6259, 0.1198, 0.4471], ["O", 0.048, 0.6307, 0.8692], ["O", 0.9859, 0.4463, 0.4742], ["O", 0.6224, 0.094, 0.5962], ["O", 0.0339, 0.2187, 0.9553], ["O", 0.5416, 0.4798, 0.889], ["O", 0.1389, 0.125, 0.5576], ["O", 0.7439, 0.6264, 0.7284], ["O", 0.5904, 0.1072, 0.7839], ["Sc", 0.2602, 0.3728, 0.7379], ["Sc", 0.9341, 0.7558, 0.8335], ["Nd", 0.0324, 0.4464, 0.8275], ["O", 0.7973, 0.0015, 0.9539], ["Sc", 0.7748, 0.2238, 0.7855], ["O", 0.4755, 0.9366, 0.4727], ["Sc", 0.728, 0.4883, 0.8916], ["O", 0.7632, 0.8504, 0.8134], ["Nd", 0.5001, 0.6847, 0.6058], ["O", 0.0419, 0.8496, 0.7824], ["O", 0.6287, 0.4672, 0.5528], ["O", 0.036, 0.0434, 0.4777], ["O", 0.4596, 0.3354, 0.6031], ["O", 0.3853, 0.6365, 0.5412], ["O", 0.6099, 0.6044, 0.7968], ["O", 0.8166, 0.6976, 0.6132], ["Nd", 0.1733, 0.6915, 0.5402], ["Sc", 0.5307, 0.2897, 0.9022], ["O", 0.294, 0.0454, 0.8686], ["O", 0.1549, 0.2732, 0.639], ["Sc", 0.5181, 0.2476, 0.7357], ["O", 0.9552, 0.7102, 0.6917], ["O", 0.2505, 0.0423, 0.9569], ["O", 0.7918, 0.2748, 0.4784], ["O", 0.8608, 0.4451, 0.6446], ["Nd", 0.0589, 0.0765, 0.7969], ["O", 0.3866, 0.885, 0.9918], ["Sc", 0.2773, 0.2239, 0.5897], ["O", 0.1306, 0.6258, 0.45], ["Sc", 0.6572, 0.0073, 0.8372], ["O", 0.2083, 0.2399, 0.4752], ["O", 0.8915, 0.6383, 0.5324], ["O", 0.6955, 0.7367, 0.4786], ["Sc", 0.4013, 0.1414, 0.8251], ["O", 0.2939, 0.7781, 0.4749], ["O", 0.2869, 0.7757, 0.9063], ["Nd", 0.1122, 0.6565, 0.7382], ["O", 0.7473, 0.5557, 0.9545], ["O", 0.6027, 0.5609, 0.6573], ["O", 0.6156, 0.2746, 0.6771], ["O", 0.9677, 0.7811, 0.9582], ["O", 0.4337, 0.4745, 0.7314], ["O", 0.4291, 0.6684, 0.8509], ["Sc", 0.4088, 0.6223, 0.9118], ["O", 0.8725, 0.8784, 0.4528], ["Nd", 0.4337, 0.9517, 0.9139], ["Sc", 0.9152, 0.5384, 0.5883], ["O", 0.087, 0.5889, 0.5996], ["O", 0.5186, 0.7231, 0.9543], ["O", 0.3475, 0.5491, 0.6416], ["O", 0.0577, 0.2288, 0.8584], ["O", 0.1282, 0.4669, 0.6982], ["O", 0.4626, 0.0706, 0.711], ["O", 0.7131, 0.3089, 0.9122], ["O", 0.3922, 0.134, 0.5411], ["Nd", 0.7652, 0.4928, 0.4974], ["O", 0.2093, 0.5019, 0.7851], ["O", 0.6154, 0.8675, 0.7277], ["O", 0.5274, 0.5577, 0.4723], ["O", 0.0288, 0.876, 0.871], ["O", 0.8203, 0.4292, 0.8406], ["O", 0.3581, 0.7832, 0.7546], ["Nd", 0.446, 0.4659, 0.8131], ["O", 0.0016, 0.8644, 0.5784], ["O", 0.8774, 0.3813, 0.5562], ["O", 0.3732, 0.2975, 0.8646], ["O", 0.6424, 0.3536, 0.7738], ["O", 0.2649, 0.8785, 0.556], ["O", 0.1306, 0.6363, 0.9831], ["Nd", 0.2668, 0.0291, 0.4969], ["Sc", 0.4724, 0.949, 0.7585], ["Nd", 0.8072, 0.8175, 0.5476], ["O", 0.4967, 0.9003, 0.8221], ["Nd", 0.752, 0.7815, 0.9382], ["O", 0.2322, 0.3959, 0.5648], ["Sc", 0.4653, 0.4136, 0.6639], ["Nd", 0.4235, 0.4205, 0.5332], ["Sc", 0.1011, 0.7569, 0.9102], ["Sc", 0.4911, 0.7515, 0.4979], ["Nd", 0.9779, 0.3011, 0.6981]]}, "structure_after_r2scan": {"lattice_angstrom": [[10.88, 0.0, 0.0], [0.0, 10.88, 0.0], [0.0, 0.0, 31.44]], "sites_fractional": [["Si", 0.9728, 0.9782, 0.4357], ["Si", 0.2698, 0.2785, 0.4326], ["Si", 0.0273, 0.5159, 0.4341], ["Si", 0.2288, 0.7245, 0.432], ["Si", 0.5231, 0.0111, 0.4335], ["Si", 0.7296, 0.2167, 0.435], ["Si", 0.4797, 0.4814, 0.4308], ["Si", 0.7629, 0.7758, 0.4351], ["Si", 0.1298, 0.3803, 0.388], ["Si", 0.3756, 0.1245, 0.3927], ["Si", 0.1193, 0.8721, 0.392], ["Si", 0.3723, 0.6224, 0.3882], ["Si", 0.6263, 0.3686, 0.3918], ["Si", 0.8726, 0.1194, 0.3902], ["Si", 0.6285, 0.877, 0.388], ["Si", 0.8743, 0.6251, 0.3943], ["Si", 0.9996, 0.2492, 0.3475], ["Si", 0.2483, 0.9991, 0.3484], ["Si", 0.9969, 0.7476, 0.3472], ["Si", 0.2508, 0.5007, 0.3438], ["Si", 0.4989, 0.248, 0.3469], ["Si", 0.7512, 0.0005, 0.3445], ["Si", 0.5003, 0.7501, 0.3464], ["Si", 0.7504, 0.4995, 0.3485], ["Si", 0.125, 0.125, 0.3028], ["Si", 0.375, 0.375, 0.3028], ["Si", 0.125, 0.625, 0.3028], ["Si", 0.375, 0.875, 0.3028], ["Si", 0.625, 0.125, 0.3028], ["Si", 0.875, 0.375, 0.3028], ["Si", 0.625, 0.625, 0.3028], ["Si", 0.875, 0.875, 0.3028], ["Si", 0.0, 0.0, 0.2595], ["Si", 0.25, 0.25, 0.2595], ["Si", 0.0, 0.5, 0.2595], ["Si", 0.25, 0.75, 0.2595], ["Si", 0.5, 0.0, 0.2595], ["Si", 0.75, 0.25, 0.2595], ["Si", 0.5, 0.5, 0.2595], ["Si", 0.75, 0.75, 0.2595], ["Si", 0.125, 0.375, 0.2163], ["Si", 0.375, 0.125, 0.2163], ["Si", 0.125, 0.875, 0.2163], ["Si", 0.375, 0.625, 0.2163], ["Si", 0.625, 0.375, 0.2163], ["Si", 0.875, 0.125, 0.2163], ["Si", 0.625, 0.875, 0.2163], ["Si", 0.875, 0.625, 0.2163], ["Si", 0.0, 0.25, 0.173], ["Si", 0.25, 0.0, 0.173], ["Si", 0.0, 0.75, 0.173], ["Si", 0.25, 0.5, 0.173], ["Si", 0.5, 0.25, 0.173], ["Si", 0.75, 0.0, 0.173], ["Si", 0.5, 0.75, 0.173], ["Si", 0.75, 0.5, 0.173], ["Si", 0.125, 0.125, 0.1298], ["Si", 0.375, 0.375, 0.1298], ["Si", 0.125, 0.625, 0.1298], ["Si", 0.375, 0.875, 0.1298], ["Si", 0.625, 0.125, 0.1298], ["Si", 0.875, 0.375, 0.1298], ["Si", 0.625, 0.625, 0.1298], ["Si", 0.875, 0.875, 0.1298], ["Si", 0.998, 0.0025, 0.085], ["Si", 0.2479, 0.2534, 0.0859], ["Si", 0.0053, 0.4957, 0.0864], ["Si", 0.2472, 0.7531, 0.0866], ["Si", 0.5045, 0.9955, 0.0867], ["Si", 0.7466, 0.2543, 0.0856], ["Si", 0.4999, 0.4999, 0.0846], ["Si", 0.7513, 0.7491, 0.086], ["Si", 0.1315, 0.3795, 0.0386], ["Si", 0.3752, 0.1234, 0.0472], ["Si", 0.1235, 0.8776, 0.0414], ["Si", 0.3701, 0.6267, 0.043], ["Si", 0.6224, 0.3764, 0.0388], ["Si", 0.8743, 0.1328, 0.042], ["Si", 0.6325, 0.8738, 0.0401], ["Si", 0.8758, 0.6186, 0.0453], ["Si", 0.9819, 0.275, 0.998], ["Si", 0.2747, 0.9869, 0.0019], ["Si", 0.0138, 0.7274, 0.0029], ["Si", 0.2324, 0.532, 0.9945], ["Si", 0.508, 0.2242, 0.001], ["Si", 0.7312, 0.032, 0.9977], ["Si", 0.4772, 0.7676, 0.0011], ["Si", 0.7745, 0.4835, 0.9981], ["O", 0.8747, 0.0786, 0.7587], ["Sc", 0.9366, 0.8444, 0.6452], ["O", 0.9293, 0.6019, 0.7878], ["O", 0.6113, 0.1196, 0.9874], ["O", 0.4349, 0.2588, 0.9577], ["Nd", 0.6051, 0.0041, 0.667], ["O", 0.5161, 0.1078, 0.8752], ["Nd", 0.2017, 0.1978, 0.9061], ["O", 0.8949, 0.3534, 0.7625], ["O", 0.5608, 0.8154, 0.5488], ["Nd", 0.0071, 0.2527, 0.5129], ["O", 0.7496, 0.6637, 0.874], ["O", 0.8779, 0.3793, 0.9853], ["O", 0.348, 0.2822, 0.6915], ["Nd", 0.5227, 0.6532, 0.7279], ["Nd", 0.2426, 0.0937, 0.6875], ["Sc", 0.7568, 0.4932, 0.7786], ["O", 0.2745, 0.011, 0.7806], ["O", 0.0886, 0.9487, 0.656], ["Nd", 0.8176, 0.864, 0.7421], ["O", 0.3666, 0.2692, 0.7793], ["O", 0.8048, 0.9393, 0.672], ["Sc", 0.1837, 0.4552, 0.6278], ["Sc", 0.6009, 0.7338, 0.8382], ["O", 0.7785, 0.1152, 0.8415], ["O", 0.3775, 0.3786, 0.4503], ["Nd", 0.8539, 0.1678, 0.9045], ["Sc", 0.1329, 0.971, 0.5941], ["Nd", 0.2669, 0.8155, 0.8226], ["O", 0.1247, 0.2137, 0.7382], ["Sc", 0.7785, 0.5963, 0.6696], ["O", 0.2907, 0.5034, 0.9481], ["Sc", 0.4604, 0.9879, 0.5797], ["O", 0.6109, 0.8711, 0.8896], ["Nd", 0.6617, 0.291, 0.6041], ["O", 0.4903, 0.8634, 0.6307], ["O", 0.3069, 0.0525, 0.6179], ["O", 0.6232, 0.116, 0.4489], ["O", 0.0329, 0.6138, 0.8692], ["O", 0.9805, 0.4413, 0.4749], ["O", 0.6084, 0.0833, 0.597], ["O", 0.0254, 0.2217, 0.9521], ["O", 0.5298, 0.4721, 0.8873], ["O", 0.1291, 0.1207, 0.5557], ["O", 0.735, 0.6141, 0.7298], ["O", 0.5528, 0.0932, 0.7863], ["Sc", 0.2497, 0.3693, 0.7379], ["Sc", 0.9193, 0.7441, 0.8337], ["Nd", 0.0194, 0.4365, 0.8267], ["O", 0.7873, 0.9963, 0.9515], ["Sc", 0.7802, 0.2194, 0.7879], ["O", 0.4678, 0.9342, 0.4732], ["Sc", 0.716, 0.4789, 0.8915], ["O", 0.7441, 0.8407, 0.813], ["Nd", 0.4973, 0.6711, 0.6053], ["O", 0.0345, 0.8349, 0.7841], ["O", 0.6214, 0.4585, 0.5558], ["O", 0.0301, 0.0433, 0.4772], ["O", 0.4506, 0.3246, 0.6022], ["O", 0.3812, 0.6272, 0.5407], ["O", 0.5953, 0.5893, 0.7971], ["O", 0.7993, 0.6928, 0.6132], ["Nd", 0.1761, 0.6768, 0.5389], ["Sc", 0.5169, 0.2816, 0.9018], ["O", 0.2677, 0.0344, 0.8649], ["O", 0.1436, 0.2668, 0.6392], ["Sc", 0.5062, 0.2353, 0.7365], ["O", 0.9366, 0.7189, 0.6933], ["O", 0.2495, 0.0425, 0.9552], ["O", 0.7937, 0.2679, 0.4778], ["O", 0.8546, 0.443, 0.6469], ["Nd", 0.0651, 0.0697, 0.7947], ["O", 0.3851, 0.8849, 0.989], ["Sc", 0.271, 0.2148, 0.5875], ["O", 0.1272, 0.6226, 0.4526], ["Sc", 0.6353, 0.9994, 0.838], ["O", 0.2028, 0.2301, 0.4749], ["O", 0.8792, 0.6243, 0.5329], ["O", 0.6892, 0.7339, 0.478], ["Sc", 0.3851, 0.1327, 0.8236], ["O", 0.2894, 0.7762, 0.4757], ["O", 0.2733, 0.7668, 0.9045], ["Nd", 0.0864, 0.6513, 0.7406], ["O", 0.7378, 0.5546, 0.9546], ["O", 0.5899, 0.5613, 0.66], ["O", 0.6008, 0.2663, 0.6755], ["O", 0.9522, 0.7718, 0.9584], ["O", 0.422, 0.4683, 0.7325], ["O", 0.4072, 0.6534, 0.8492], ["Sc", 0.3989, 0.613, 0.9109], ["O", 0.8695, 0.8745, 0.4527], ["Nd", 0.412, 0.9382, 0.9102], ["Sc", 0.9053, 0.5292, 0.5884], ["O", 0.0788, 0.5809, 0.597], ["O", 0.5128, 0.7178, 0.953], ["O", 0.3431, 0.5402, 0.6369], ["O", 0.0418, 0.218, 0.8551], ["O", 0.1186, 0.4663, 0.6971], ["O", 0.4432, 0.062, 0.7106], ["O", 0.7006, 0.3015, 0.9136], ["O", 0.3828, 0.1236, 0.5407], ["Nd", 0.759, 0.4776, 0.5004], ["O", 0.1966, 0.4934, 0.7862], ["O", 0.6005, 0.8613, 0.7287], ["O", 0.5323, 0.5438, 0.4741], ["O", 0.0113, 0.8575, 0.8725], ["O", 0.8062, 0.4154, 0.8399], ["O", 0.3472, 0.7676, 0.7558], ["Nd", 0.4243, 0.4609, 0.8133], ["O", 0.9703, 0.8771, 0.5807], ["O", 0.8715, 0.369, 0.5569], ["O", 0.3556, 0.2918, 0.8644], ["O", 0.6411, 0.3339, 0.7712], ["O", 0.2396, 0.8702, 0.5547], ["O", 0.1226, 0.6345, 0.9834], ["Nd", 0.2536, 0.0199, 0.498], ["Sc", 0.4499, 0.9366, 0.7581], ["Nd", 0.793, 0.8023, 0.5486], ["O", 0.4719, 0.8881, 0.8239], ["Nd", 0.7391, 0.7748, 0.9359], ["O", 0.2265, 0.3889, 0.5638], ["Sc", 0.4574, 0.407, 0.6643], ["Nd", 0.4198, 0.4168, 0.5342], ["Sc", 0.0872, 0.7396, 0.9104], ["Sc", 0.4893, 0.7468, 0.4971], ["Nd", 0.9785, 0.3104, 0.6945]]}, "definitions": "The barrier for holes is the channel's valence edge less the insulator's, and that for electrons is the insulator's conduction edge less the channel's. By our own rule, the glass's valence edge passes over one filled level for every 20 anions, which in oxides usually puts it 0.2 to 0.7 eV under the highest, and with nitrogen can put it further. Its conduction edge passes over up to as many empty levels that are spread over fewer than ten atoms.", "run_times": ["r²SCAN and HSE06 on the channel's crystal in our DFT code (8 atoms): 26 s on 16 vCPUs (Intel Xeon).", "melt, quench and vibrations of the glass with PET-MAD, 6 runs (100 atoms): 2,525 to 7,124 s each on 4 vCPUs (AMD EPYC).", "r²SCAN relaxation of the glass in our DFT code, 6 runs (100 atoms): 123 to 867 s each on 16 vCPUs (AMD EPYC, Intel Xeon).", "levels of the glass in our DFT code, once with HSE06 and twice with dielectric-dependent PBE0, 6 runs (100 atoms): 252 to 1,923 s each on 16 vCPUs (AMD EPYC).", "melt and quench of the insulator on the channel with PET-MAD, 10 runs (214 atoms): 1,047 to 3,923 s each on 16 vCPUs (AMD EPYC).", "r²SCAN relaxation of the stack in our DFT code, 10 runs (214 atoms): 173 to 305 s each on 16 vCPUs (AMD EPYC, Intel Xeon)."]}